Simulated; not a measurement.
{"formula": "Sn2P2Se6", "space_group": "P2_1/c", "property": "the band gap in LAK, TASK, mTASK or HLE17, semilocal stand-ins for a hybrid", "method": {"name": "a meta-GGA made for gaps, starting from the crystal as relaxed in r²SCAN+rVV10", "program": "VASP 6.6.1", "settings": {"functional": "mTASK"}, "run_in": "mTASK", "in_general": "Each meta-GGA is self-consistent on the ground state's structure and magnetic order, without spin–orbit coupling. Against measured gaps, our mean signed errors for s–p semiconductors and for insulators over 4.5 eV were: TASK +0.1 and −0.5 eV, mTASK +0.4 and +0.5, LAK −0.2 and −2.4, HLE17 −0.3 and −1.7, and r²SCAN −0.6 and −2.5. All were low for oxides with empty d shells, and TASK averaged −0.7 in oxides and fluorides. VASP gives the levels, and our own scripts find the band edges. Any check in GPAW calls Libxc through a wrapper of our own for LAK and HLE17, and makes some of its PAW files afresh."}, "structure": {"cell": {"a": 6.852, "b": 7.673, "c": 11.909, "beta": 124.36}, "sites": [["Sn", "4e", 0.2482, 0.128, 0.2891], ["P", "4e", 0.1224, 0.6062, 0.0673], ["Se", "4e", 0.1048, 0.1881, 0.9412], ["Se", "4e", 0.2912, 0.6985, 0.9646], ["Se", "4e", 0.3783, 0.0065, 0.7669]], "relaxed_in": "r²SCAN+rVV10", "starting_structure": "a measured one from the Crystallography Open Database"}, "values": {"band_gap_in_mTASK_in_eV": 1.97, "excess_of_the_least_direct_gap_over_the_band_gap_in_mTASK_in_eV": 0.16}, "notes_on_the_results": {"notes": ["Band gap in mTASK, by VASP, on the structure that r²SCAN+rVV10 gave: 1.97 eV, indirect, from a point near k = (0, 0.3, 0) to a point near k = (0.45, 0, −0.86). The least direct gap is 2.13 eV, at a point near k = (0.45, 0, −0.77). Here k is in the reciprocal axes of the conventional cell.", "Band gap in r²SCAN+rVV10 itself, by our DFT code in the ground state: 1.36 eV, indirect, from a point near k = (0, 0.3, 0) to a point near k = (0.42, 0.03, −0.76)."]}, "run_times": {"this_calculation": ["VASP, mTASK ground state and band-edge search (20 atoms, 24 k-points): 13 min on 16 vCPUs (Intel Xeon)."]}}